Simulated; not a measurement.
{"formula": "YCuS2", "space_group": "Pnma", "property": "surface energy and band edges", "of": {"face": "(1 0 0)", "termination": "CuS, with Y at 1.26 Å beneath it as cut"}, "method": {"name": "r²SCAN on a slab, with HSE06 for the band edges that are marked so", "program": "dft", "known_error": "In our tests on ten faces, ionisation energies were on average 0.4 eV off in HSE06 and 0.8 in r²SCAN, and up to 1.1 and 1.7 too low (MgO), and seven faces' affinities 0.3 and 0.4 eV off on average, and up to 0.9 and 1.2; the surface energy is untested."}, "notes": ["The cut breaks 16.2 Cu–S (2.41 Å), 8.1 Cu–Cu (2.75 Å) and 8.1 Y–S (2.80 Å) bonds per nm², for the two new faces together.", "The Cu–Cu pairs were taken for bonds by their distances alone. Here those atoms are at most weakly bonded to each other, so those pairs are better read as contacts.", "The slab is bare and stoichiometric. A learned potential (PET-OMat) chose its cut and starting positions, from which r²SCAN relaxed it, with its middle held. A reconstruction may have been missed.", "The remaining notes are on the crystal's structure and ground state.", "r²SCAN puts Cu's and Ag's filled d levels too high, so such a compound's gap is typically 0.6 to 1.1 eV too narrow, and can close."], "caution": "Some of these results are doubtful; see the notes after them.", "structure": {"cell": {"a": 13.454, "b": 3.946, "c": 6.245}, "sites": [["Y", "4c", 0.1345, 0.25, 0.0023], ["Cu", "4c", 0.4565, 0.25, 0.1218], ["S", "4c", 0.2979, 0.25, 0.2562], ["S", "4c", 0.4612, 0.25, 0.7461]], "relaxed_in": "r²SCAN", "starting_structure": "a measured one from the Crystallography Open Database", "slab": {"atoms": 32, "thickness_A": 26.9, "surface_cell": {"a": 3.95, "b": 6.25, "gamma": 90.0}}}, "values": {"surface_energy_J_per_m2": 0.64, "ionisation_energy_eV": 6.13, "electron_affinity_eV": 4.23, "ionisation_energy_hse06_eV": 6.77, "electron_affinity_hse06_eV": 4.1, "gap_at_face_eV": 1.9, "tensile_surface_stress_averaged_over_directions_N_per_m": -0.1, "outer_atoms_move_out_from_slab_middle_A": {"Cu": -0.94, "S": 0.22}}, "ground_state": {"method": "r²SCAN", "program": "dft", "energy_above_hull_meV_per_atom": 0, "magnetic_order": "none"}, "notes_on_the_results": {"notes": ["Relaxing moves Cu atoms by up to 1.3 Å, so the values are of a face that has rearranged, and may no longer end as it was cut.", "Another cut of this face gives 0.62 J/m²."]}, "run_times": {"this_property": ["The learned potential PET-OMat, first guess at the structure, which DFT may not use (16 atoms): 9 s on 4 vCPUs (AMD EPYC).", "The learned potential PET-OMat, screening and relaxations of candidate slabs, 4 runs (at most 128 atoms): from 34 s (1 face) to 4.7 min (13 faces) on 16 vCPUs, summing to 7.5 min.", "r²SCAN relaxation in a fixed cell, 7 runs (cell with vacuum): from 9 s (16 atoms, 15 k-points, 5 steps) to 48 s (48 atoms, 10 k-points, 5 steps) on 16 vCPUs (AMD EPYC), summing to 3.3 min.", "r²SCAN relaxation in a fixed cell (16 atoms, 15 k-points, cell with vacuum, 4 steps): 27 s on 4 vCPUs (AMD EPYC).", "r²SCAN single point, 10 runs: from 12 s (16 atoms, 8 k-points, cell with vacuum) to 1.7 min (32 atoms, 12 k-points, cell with vacuum) on 4 vCPUs (AMD EPYC), summing to 4.9 min.", "r²SCAN single point, 5 runs (cell with vacuum): from 16 s (32 atoms, 24 k-points) to 36 s (48 atoms, 12 k-points) on 16 vCPUs (AMD EPYC), summing to 2.2 min.", "r²SCAN single point with band energies, 4 runs (cell with vacuum): from 54 s to 87 s (both of those: 48 atoms, 12 k-points, bands at 21 k-points) on 16 vCPUs, summing to 4.3 min.", "r²SCAN single point with band energies, 2 runs (16 atoms, bands at 1 k-point): 12 s (30 k-points) and 13 s (24 k-points) on 4 vCPUs (AMD EPYC).", "HSE06 single point with band energies (16 atoms, 30 k-points, bands at 4 k-points): 35 s on 16 vCPUs (AMD EPYC).", "HSE06 single point, 4 runs (cell with vacuum): from 96 s (16 atoms, 8 k-points) to 7.7 min (32 atoms, 4 k-points) on 16 vCPUs (AMD EPYC), summing to 17 min.", "Together these used 9.6 vCPU-hours.", "These runs were for 4 cuts of its faces together."]}}